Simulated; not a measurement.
{"formula": "AsP5", "space_group": "Cm", "property": "second-order optical susceptibility", "method": {"name": "r²SCAN perturbation theory to third order, for the electrons at low frequency with the ions held, on the structure from r²SCAN+rVV10", "program": "The DFT code, with our own scripts for the figures over directions", "known_error": "The error of these figures isn't known, since our tests against measurement counted no such run."}, "notes": ["The response has local fields but no excitons, and keeps r²SCAN's own gap, which is about 0.8 eV on its k-mesh, though a mesh can miss the band edges."], "caution": "Some of these results are doubtful; see the notes after them.", "structure": {"cell": {"a": 10.765, "b": 3.351, "c": 8.118, "beta": 121.87}, "sites": [["As", "2a", 0, 0, 0], ["P", "2a", 0.0369, 0, 0.4886], ["P", "2a", 0.2589, 0, 0.1387], ["P", "2a", 0.4263, 0, 0.7675], ["P", "2a", 0.6025, 0, 0.701], ["P", "2a", 0.7919, 0, 0.3449]], "relaxed_in": "r²SCAN+rVV10", "starting_structure": "a calculated one from the Alexandria database"}, "values": {"powder_d_pm_per_V": null, "largest_d_with_pump_and_harmonic_polarised_alike_pm_per_V": null}, "ground_state": {"method": "r²SCAN+rVV10", "program": "dft", "energy_above_hull_meV_per_atom": 30, "magnetic_order": "none"}, "notes_on_the_results": {"notes": ["This run failed a check, so its figures are only in these notes, as calculated, and aren't given as values. In r²SCAN+rVV10 the least direct gap is only 0.40 eV, under our limit of 0.7 eV, below which a response of third order depends strongly on the gap, and may not be converged.", "d = χ⁽²⁾/2 in pm/V, with x along a, y along b and z normal to both: d₃₃ = −467, d₃₁ = −229, d₃₂ = −203, d₁₃ = +196, d₁₁ = +40.5, d₁₂ = −20.9, and symmetry gives the rest.", "Kurtz and Perry's root mean square over orientations, as for a powder, is 356 pm/V. With the pump and its harmonic polarised alike, d reaches 679 pm/V, along c.", "The electrons' refractive index at low frequency is 2.972 for light polarised at θ = 76° from z and φ = 180° from x; 3.546 along b; 3.760 at θ = 14° from z and φ = 0° from x (x lies along a, and z is normal to a and b). Miller's ratio, the powder's d over the cube of the mean susceptibility of 10.9, is 0.278 pm/V. The run bounds its own numerical error at 1.41 pm/V in an entry of d.", "The remaining notes are on the crystal's structure and ground state.", "In r²SCAN+rVV10, a gap as narrow as this crystal's is often half the real one, or less."]}, "run_times": {"this_property": ["r²SCAN DFPT Raman tensors and χ⁽²⁾ with their ground state (6 atoms, 147 k-points, 720-point k-mesh for the density and further k-points of its own for the field's response): 13 min on 16 vCPUs (Intel Xeon)."]}}